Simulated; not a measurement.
{"formula": "KNa2Pu2O7", "space_group": "Cmcm", "property": "relaxed structure and formation energy", "method": {"name": "r²SCAN", "program": "dft", "known_error": "On compounds of Pa to Cm in our tests, with or without rVV10, it missed over 50 measured formation enthalpies by 0.07 to 0.08 eV per atom and 147 volumes by 2.2% on average."}, "notes": ["A learned potential took the relaxation's first steps, and DFT finished it. No distortion of lower symmetry was looked for, except any that an order of spins or orbitals brings, so the crystal may be unstable against one.", "The values with spin–orbit coupling rest on a further run, with no atom moved and the spins started along c. All the others leave it out. With Pa to Cm we haven't tested the coupling's effect on the formation energy against measurement, and it can differ much between functionals and between programs.", "The hull is built from a list of measured and predicted phases of these elements, in the same method. Most of those were relaxed by a learned potential and then loosely by DFT, which in a few left the potential's cell as it was.", "In our tests the cohesive energies of Th to Cm missed by up to 1 eV per atom.", "The density takes Pu's mass number as 244.", "A label such as Pu1 counts that element's sites, in the structure's order.", "The formation energy is relative to bcc K, bcc Na, distorted δ-Pu (not its usual form, antiferromagnetic in r²SCAN, unlike the real metal) and O₂ molecules.", "Our list of phases has no other structure of this formula, so none was compared.", "A partly filled 5f shell has several states in r²SCAN, and a calculation can end in one that is up to 0.1 eV per atom above the lowest, with another gap and another ranking of the magnetic orders. An order of the 5f electrons can distort a crystal far more here than it really does: in our tests it strained a cubic one by 3.5%.", "The moments on plutonium are the spins alone, without the orbital moment, which opposes the spin and is usually as large or larger. The real moments on plutonium, and their order, may be quite different, or they may vanish.", "Plutonium has no stable isotope, so this crystal is radioactive.", "With spin–orbit coupling a gap in r²SCAN is usually too narrow, so it needn't be nearer the real one than the gap without.", "r²SCAN can choose the wrong magnetic order, or give one to a crystal that really has none."], "caution": "Some of these results are doubtful; see the notes after them.", "values": {"formation_energy_eV_per_atom": -2.533, "energy_above_hull_meV_per_atom": 81, "cohesive_energy_eV_per_atom": 4.98, "band_gap_eV": 0.58, "gap_is_direct": false, "least_direct_gap_eV": 0.61, "density_g_per_cm3": 6.31, "volume_Å3_per_atom": 15.03, "magnetic_order": "ferromagnetic", "kind_of_order_is_decided_in_this_method": false, "net_moment_μB_per_formula_unit": 5.0, "formation_energy_with_spin_orbit_eV_per_atom": -2.599, "band_gap_with_spin_orbit_eV": 0.48, "dimensions_of_bonding": 3, "is_polar": false, "nearest_neighbours_Å": {"Pu–O": 1.91, "Na–O": 2.24, "K–O": 2.99}, "neighbours": {"K": "12 O (4 at 2.99, 4 at 3.02 and 4 at 3.05 Å) [KO₁₂ cuboctahedron]", "Na": "6 O (2 at 2.24, 2 at 2.33 and 2 at 2.78 Å)", "Pu1": "6 O (1 at 1.91, 1 at 1.92 and 4 at 2.27 Å, the nearest two 180° apart) [PuO₆ octahedron, uneven bonds]", "Pu2": "6 O (5 at 2.03 and 1 at 2.35 Å) [PuO₆ octahedron, uneven bonds]", "O1 and O3": "1 Pu at 1.91 to 2.03 Å and 4 Na at 2.24 to 2.33 Å", "O2": "2 Pu at 1.92 and 2.35 Å (180° apart) and 4 K at 3.05 Å", "O4": "2 Pu at 2.03 and 2.27 Å (178° apart), 1 Na at 2.78 Å and 2 K at 2.99 and 3.02 Å"}, "shortest_distances_of_other_pairs_Å": {"Na–Na": 2.96, "Na–Pu": 3.45, "K–Pu": 3.7}, "lowest_mixture_of_other_formulas": [{"formula": "K4NaPu3O12", "space_group": "Im-3m", "share_of_atoms": 0.417, "formation_energy_eV_per_atom": -2.5, "structure_is_from": "Alexandria"}, {"formula": "Na5PuO6", "space_group": "C2/m", "share_of_atoms": 0.25, "formation_energy_eV_per_atom": -2.166, "structure_is_by_analogy": true}, {"formula": "PuO2", "space_group": "Fm-3m", "share_of_atoms": 0.188, "formation_energy_eV_per_atom": -3.581, "structure_is_from": "the Materials Project"}, {"formula": "Na2PuO4", "space_group": "Pbam", "share_of_atoms": 0.146, "formation_energy_eV_per_atom": -2.465, "structure_is_by_analogy": true}], "energy_above_that_mixture_meV_per_atom": 81}, "structure": {"cell": {"a": 6.079, "b": 19.488, "c": 6.089}, "sites": [["K", "4c", 0, 0.2493, 0.25], ["Na", "8e", 0.2438, 0, 0], ["Pu", "4c", 0, 0.641, 0.25], ["Pu", "4c", 0, 0.8602, 0.25], ["O", "4c", 0, 0.5431, 0.25], ["O", "4c", 0, 0.7395, 0.25], ["O", "4c", 0, 0.9642, 0.25], ["O", "16h", 0.2357, 0.1425, 0.513]], "relaxed_in": "r²SCAN", "before_relaxation": {"source": "a calculated one from the Alexandria database", "space_group": "I4/mmm", "cell": {"a": 4.291, "c": 19.756}, "sites": [["K", "2a", 0, 0, 0], ["Na", "4d", 0, 0.5, 0.25], ["Pu", "4e", 0, 0, 0.3929], ["O", "2b", 0, 0, 0.5], ["O", "4e", 0, 0, 0.2921], ["O", "8g", 0, 0.5, 0.1057]]}}, "notes_on_the_results": {"notes": ["The crystal's relaxation began in space group I4/mmm with 12 atoms in the primitive cell, and didn't keep that symmetry.", "Through its 6 O, Na shares edges with 4 Na and 4 Pu, and corners with 4 Na (Na–O–Na 138 to 144°). Through its 6 O, each Pu shares edges with 4 Na, and corners with 5 Pu (Pu–O–Pu 178 to 180°). That count leaves out K.", "The magnetic order is undecided, since an order that lay near or below parallel spins in rougher runs has no final run on this structure.", "The band gap is indirect, from a point near k = (0, 1, 0.36) to the zone-boundary point k = (0, 1, 0). Both edges of the gap belong to the majority spin. The least direct gap within one spin lies at a point near k = (0, 1, 0.24). r²SCAN puts the filled 5f levels of plutonium too high and the empty ones too low, so the real gap may be much wider than r²SCAN's, as it was by 1.5 to 2 eV in our tests of three dioxides. Here k is in the reciprocal axes of the conventional cell.", "Spin–orbit coupling changes the gap by at most a third, and on average narrows the direct gaps by under a third of the least one, so the bands are taken not to be inverted by it."]}, "run_times": {"relaxation_and_ground_state": ["The learned potential PET-OMat, first guess at the structure, which DFT may not use (12 atoms): 9 s on 4 vCPUs (AMD EPYC).", "r²SCAN single point, 13 runs: from 6 s (12 atoms, 100 k-points, light settings) to 31 s (12 atoms, 64 k-points, spin-polarised, light settings) on 4 vCPUs (AMD EPYC), summing to 3.9 min.", "r²SCAN single point, 23 runs (spin-polarised): from 9 s (24 atoms, 100 k-points, light settings) to 3.9 min (24 atoms, 64 k-points, light settings) on 16 vCPUs (AMD EPYC), summing to 18 min.", "r²SCAN relaxation, 11 runs (spin-polarised): from 24 s (12 atoms, 243 k-points, 5 steps) to 5.8 min (24 atoms, 75 k-points, 16 steps) on 16 vCPUs (AMD EPYC), summing to 24 min.", "r²SCAN single point with band energies, 3 runs (24 atoms, spin-polarised): from 24 s (36 k-points, bands at 18 k-points) to 51 s (120 k-points, bands at 85 k-points) on 16 vCPUs (AMD EPYC), summing to 1.9 min.", "r²SCAN+SOC single point with band energies, 2 runs (24 atoms, 36 k-points): 2.4 min (bands at 18 k-points) and 9.4 min (with a search for the band edges over many further k-points) on 16 vCPUs (AMD EPYC).", "Together these used 15 vCPU-hours."]}}